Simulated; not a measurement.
{"formula": "GaAl4P5", "space_group": "Imm2", "property": "point defect", "of": {"defect": "Al vacancy", "site": ["Al", "4d", 0, 0.4002, 0]}, "method": {"name": "HSE06 supercell at one k-point, with the atoms held where r²SCAN left them after a search in PBEsol, and corrected for its size", "program": "VASP 6.6.1, with our DFT code for the band gap and the permittivities, and pydefect 0.10.1 for the correction", "known_error": "This sort of defect wasn't checked systematically, but donors' levels deeper than 0.1 eV were 0.3 eV from measured ones on average, and anion vacancies' 0.5 eV; it binds localised holes less deeply than our study in r²SCAN, by up to 2 eV in the widest gaps."}, "notes": ["At a charge of −1 or above, the vacancy's holes can bond the anions around it in many ways. So further starting structures brought those anions together, or moved one towards the empty site. The most promising new structures, if any, were also relaxed in r²SCAN, and count where it finds them clearly lower. A still lower one isn't ruled out.", "The remaining notes are on the crystal's structure and ground state.", "The gap in r²SCAN is typically 20 to 30% too narrow, by our tests."], "caution": "Some of these results are doubtful; see the notes after them.", "values": {"host_band_gap_eV": 2.27, "stable_charges": [3, 1, -2, -3], "further_charges_may_be_stable": true, "transition_levels": [{"charges": "+3/+1", "above_valence_band_eV": 0.81, "below_conduction_band_eV": 1.46}, {"charges": "+1/-2", "above_valence_band_eV": 1.32, "below_conduction_band_eV": 0.95}, {"charges": "-2/-3", "above_valence_band_eV": 1.75, "below_conduction_band_eV": 0.53}]}, "structure": {"cell": {"a": 3.873, "b": 19.354, "c": 5.471}, "sites": [["Ga", "2a", 0, 0, 0], ["Al", "4d", 0, 0.1998, 0.0002], ["Al", "4d", 0, 0.4002, 0], ["P", "2b", 0, 0.5, 0.7497], ["P", "4d", 0, 0.0999, 0.7497], ["P", "4d", 0, 0.3, 0.7502]], "relaxed_in": "r²SCAN", "starting_structure": "a guess, made by putting other elements into another crystal's structure, and relaxing or resizing it with learned potentials"}, "ground_state": {"method": "r²SCAN", "program": "our DFT code", "energy_above_hull_meV_per_atom": 2, "magnetic_order": "none"}, "notes_on_the_results": {"notes": ["Charges from +3 to −3 were calculated, in a supercell of 50 atoms whose images lie 9.5 Å apart. There, at one mean-value k-point, away from Γ, VASP relaxed 50 defect structures with PBEsol, and then, with r²SCAN, the best at each charge that the defect held. A relaxation stops, often at its first step in the second functional, once it is predicted to gain under 4 meV more in the first or 8 meV in the second, and that gain is counted. One that runs out of steps may have up to 50 meV left. The size correction (after Kumagai and Oba) uses a static permittivity of 9.9. Of two sites it is on the one that is lowest at a charge of −3, by 0.00 eV in PBEsol. Its other charges were started only there, and on another site its levels may differ.", "VASP then ran HSE06 on eight of the defect's structures and on the perfect cell, with the atoms held. Those are the states that were stable in r²SCAN or might become so, and the hybrid hasn't tested any other charge. The valence-band top is the perfect cell's highest level, moved by r²SCAN's step from its k-point to the true top, and the gap of 2.3 eV is HSE06's by our DFT code.", "As the Fermi level rises through the gap, the defect's charge goes from +3 to +1, then −2, then −3. (+3/+1) lies 0.81 eV above the valence-band top and 1.46 eV below the conduction-band bottom. It takes more than one electron at once (negative U), and there the charge +2 lies 0.16 eV higher. (+1/−2) lies 1.32 eV above the valence-band top and 0.95 eV below the conduction-band bottom. It takes more than one electron at once (negative U), and there the charge 0 lies 0.28 eV higher and −1 lies 0.06 eV higher. (−2/−3) lies 1.75 eV above the valence-band top and 0.53 eV below the conduction-band bottom.", "Counting from the valence-band top, the study from r²SCAN's energies, in the same gap, has (+3/+1) at 0.81 eV; (+1/−1) at 1.20 eV; (−1/−2) unsettled at 1.38 eV; (−2/−3) at 1.85 eV. That study's energy at a charge of −2 isn't plain r²SCAN's, whose self-interaction tends to spread a carrier. The trapped hole's energy is taken from its orbital, as calculated in the same structure without that carrier.", "At a charge of −3, its 4 nearest P (at first 2.37 Å away) move about 0.15 Å inwards. At a charge of −2, with one unpaired electron and 63% of the atoms' spin on one P, its 4 nearest P (at first 2.37 Å away) move by up to 0.1 Å outwards and 0.2 Å inwards. At a charge of +1, one P atom nearby moves 2.4 Å, into the empty site, and then has 3 P at 2.27 Å. At a charge of +3, one P atom nearby moves 2.3 Å, into the empty site, and then has 3 P at 2.27 Å.", "With self-interaction taken out, the study in r²SCAN traps a hole 1.85 eV from the valence-band top, at a charge of −2. Methods can differ by half an eV or more on such a carrier, even on one structure.", "At a charge of +1 and +3 it has in effect become P on Al's site beside a vacancy of P. No barrier to that change was calculated, so a plain vacancy may persist, with other levels. Only the nearest neighbours are listed, so longer bonds may be left out."]}, "run_times": {"this_property": ["Our DFT code, r²SCAN single point (10 atoms, 48 k-points): 7 s on 4 vCPUs (AMD EPYC).", "Our DFT code, HSE06 single point with band energies (10 atoms, 64 k-points, bands at 2 k-points): 63 s on 16 vCPUs (AMD EPYC).", "Our DFT code, r²SCAN single point with band energies (10 atoms, 144 k-points, bands at 4 k-points): 11 s on 4 vCPUs (AMD EPYC).", "Our DFT code, r²SCAN DFPT Γ-point phonons, permittivity and Born charges with their ground state (10 atoms, 80 k-points, further k-points of its own for the field's response): 35 s on 16 vCPUs (AMD EPYC).", "pydefect, finite-size charge corrections, 65 runs: 1 to 5 s each on 4 vCPUs, summing to 2.4 min.", "Its runs, timed or not, include those on the perfect crystal, and the semilocal search for the defect's structures."]}}